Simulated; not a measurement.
{"material": "amorphous SiO₂/largely crystalline HfO₂ with an oxide layer of 50% Ga and 50% V", "family": "dipole layers between amorphous silica and largely crystalline hafnia", "design": {"dopant": "V", "codopant": "Ga", "share": 50}, "added_cations_1e14_per_cm2": {"Ga": 3.63, "V": 3.63}, "method": "Learned potentials made this structure. NEP89 quenched the two films, and PET-MAD relaxed them, and then, with every mass set to 25 u, melted the middle of the stack at 5000 K, held it at 3200 K for 4.5 ps, cooled it to 1400 K in 9 ps and then to 100 K, and relaxed it. r²SCAN at 500 eV (PAW, Γ point, dipole correction) then relaxed it for up to 12 steps, towards 0.12 eV/Å. Atoms tagged 0 stayed where the potentials put them, and those tagged 2 moved as one body. The undoped stacks' and crystalline oxides' values were calculated beforehand in the DFT code, with the same PAW files. A threshold shift is the vacuum step of a blank, which is the same stack with a layer of HfO₂, less this stack's.", "check_against_measurements": "This method missed its check: for six elements, differences between mean shifts were 0.32 V off, where 0.25 was allowed and predicting no change gives 0.44. That supports a large change's direction, and not its size. The other quantities are unchecked. No measured shift was compared for Ga. No measured shift was compared for V.", "limits": "There is no silicon channel, gate metal or fixed charge, and the layer was put at the interface by hand. The potentials have no explicit long-range electrostatics. PET-MAD's energies favour large dipoles more than r²SCAN's do, so it probably exaggerates differences between layers. The slab's free faces can set its gap. The melt's height is fixed by an assumed volume for each oxide, which the added thickness mostly repeats.", "note": "This is one small glass. Its step scatters from glass to glass by 0.6 to 1.2 V, depending on the layer, so only the mean of many is a prediction. A state's shares are as the DFT code divides it among the atoms, and another division would give other shares.", "zero_of_the_shifts": "The blank only adds HfO₂ to HfO₂, which should shift nothing, yet its vacuum step lies 0.26 ± 0.05 V from that of the stack with no layer, for an unknown cause. So the zero of these shifts is unsure by about that much, and those from the blank were mostly more negative than the measured ones. This layer's mean shift is negative from the blank and positive from the stack with no layer, so the calculation doesn't show which way it moves a threshold.", "threshold_shift_of_all_cells_V": {"mean": -0.063, "standard_error": 0.073, "cells": 124, "mean_from_the_stack_with_no_layer": 0.216}, "r2SCAN": {"vacuum_step_hafnia_less_silica_eV": -2.629, "slab_gap_eV": 1.725, "highest_filled_state_shares": {"Si": 0.03, "O": 0.96, "Hf": 0.0, "V": 0.0, "Ga": 0.01}, "lowest_empty_state_shares": {"Si": 0.0, "O": 0.27, "Hf": 0.04, "V": 0.68, "Ga": 0.01}, "threshold_shift_V": 1.149, "largest_force_left_eV_per_angstrom": 0.075, "dopants": {"Ga": {"effective_coordination_number": 3.81, "oxygen_bond_angstrom": 1.836, "share_of_its_oxygens_on_Si": 0.29, "share_of_its_oxygens_on_Hf": 0.43}, "V": {"effective_coordination_number": 3.5, "oxygen_bond_angstrom": 1.696, "share_of_its_oxygens_on_Si": 0.13, "share_of_its_oxygens_on_Hf": 0.47}}, "Si_O_Si_bridges": 45, "oxygens_on_one_Si": 6, "O_O_bonds": 0}, "structure_from_the_learned_potentials": {"cell_angstrom": [10.5, 10.5, 29.0], "elements": "Si O Si O O O O O O Si O O Si O O O Si O O O Si O O O Si O O O O O Si O Si Si Si Si Si Si O O O O O Si Si O O O Si O O Si O Si Si O O Si O Si O O O O Si O O O O O Si O O Hf O O O O O O O O Hf Hf O Hf O O Hf O O O O O O O O O Hf Hf Hf Hf Hf Hf Hf O Hf O O O O O Hf Hf Hf Hf O O O Hf O O O Hf O O O Hf O O O O O Hf Hf O O O O Hf O Hf O O O O O V V Ga V V O O O O Ga O O O O O O Ga O Ga O O", "tags": "001010011000010001111111000001010000111000110110110101100110010001101110211221221112112121212112221212111221111211212211222211222212122112121221111111111111111111111111", "positions_angstrom": [[4.132, 8.754, 5.771], [2.688, 8.373, 5.07], [0.852, 10.239, 10.954], [7.721, 10.191, 6.133], [8.054, 8.254, 12.51], [3.812, 10.216, 6.379], [1.936, 1.716, 5.89], [3.655, 3.076, 9.883], [3.693, 9.25, 12.061], [5.612, 3.394, 6.483], [0.353, 2.418, 7.98], [10.269, 0.332, 6.486], [8.254, 7.881, 8.307], [9.353, 2.857, 10.176], [8.756, 3.938, 7.742], [3.432, 5.638, 8.19], [9.342, 2.672, 8.573], [1.865, 0.905, 10.443], [2.246, 7.082, 11.969], [6.052, 2.729, 10.778], [3.616, 7.804, 11.386], [5.415, 5.103, 10.13], [7.804, 1.057, 11.407], [1.315, 6.274, 9.697], [0.407, 1.832, 6.441], [3.043, 1.366, 8.159], [9.001, 9.326, 8.29], [4.945, 4.82, 6.06], [0.233, 7.231, 5.391], [0.952, 8.725, 10.417], [9.237, 6.753, 5.83], [3.469, 7.81, 9.754], [8.638, 3.799, 6.115], [2.546, 6.866, 8.814], [3.883, 5.871, 6.635], [1.753, 7.31, 5.917], [0.924, 7.183, 10.987], [6.579, 1.856, 12.053], [4.331, 0.638, 10.444], [9.83, 2.774, 5.614], [2.514, 5.866, 5.739], [5.71, 3.415, 8.088], [9.967, 1.8, 12.652], [10.481, 0.561, 13.606], [7.04, 8.724, 5.913], [5.006, 4.822, 12.749], [0.842, 10.114, 12.575], [8.46, 1.379, 8.095], [5.21, 3.565, 9.673], [9.952, 0.316, 10.431], [4.424, 7.41, 6.659], [8.363, 7.104, 11.425], [5.634, 8.903, 5.109], [5.739, 5.691, 11.611], [9.283, 1.572, 11.19], [9.16, 6.843, 7.452], [8.917, 5.226, 5.402], [3.181, 1.525, 9.733], [8.065, 7.469, 9.852], [3.354, 1.25, 6.591], [6.888, 8.104, 7.435], [9.974, 6.754, 11.555], [7.098, 3.296, 5.818], [4.581, 2.198, 6.079], [8.854, 0.055, 7.245], [3.252, 1.129, 13.003], [7.018, 2.767, 13.28], [1.863, 7.658, 7.536], [7.359, 5.861, 11.776], [5.037, 7.148, 11.735], [4.229, 0.254, 12.024], [8.114, 7.74, 5.167], [9.162, 1.574, 23.876], [9.401, 3.262, 19.741], [8.076, 5.364, 20.275], [6.353, 1.571, 23.926], [9.163, 5.076, 23.874], [1.489, 6.802, 18.897], [1.423, 3.323, 22.115], [3.918, 8.572, 23.877], [8.791, 6.975, 18.258], [0.089, 8.702, 19.918], [4.298, 10.099, 19.773], [10.457, 10.321, 23.503], [0.128, 4.94, 19.803], [4.178, 3.271, 19.82], [3.913, 1.579, 23.872], [2.804, 4.912, 20.179], [7.79, 1.573, 22.403], [5.461, 3.364, 18.301], [3.954, 6.822, 21.918], [2.871, 9.64, 14.89], [9.169, 8.574, 23.877], [0.373, 3.133, 18.18], [4.315, 6.866, 15.246], [3.91, 5.076, 23.878], [6.352, 5.072, 23.928], [3.948, 3.33, 21.917], [4.395, 3.164, 16.506], [5.207, 6.823, 23.503], [6.836, 6.856, 19.524], [2.542, 5.074, 22.401], [1.51, 8.882, 18.359], [9.89, 6.807, 19.971], [3.644, 6.803, 19.768], [6.673, 3.323, 22.114], [10.46, 6.823, 23.499], [7.932, 10.22, 18.134], [0.242, 0.047, 18.25], [0.315, 5.471, 16.62], [2.796, 1.74, 20.323], [9.199, 3.322, 21.92], [1.512, 4.812, 18.232], [1.489, 1.552, 18.764], [7.79, 5.073, 22.403], [6.813, 1.809, 18.29], [9.202, 10.321, 21.919], [1.103, 5.074, 23.924], [5.307, 5.62, 19.832], [9.328, 10.35, 19.764], [1.103, 1.572, 23.93], [6.359, 8.574, 23.929], [6.676, 10.322, 22.111], [5.202, 3.323, 23.501], [3.166, 4.207, 15.343], [2.835, 10.48, 18.423], [6.678, 6.824, 22.116], [5.21, 10.321, 23.501], [1.426, 10.323, 22.115], [3.953, 10.32, 21.92], [8.017, 8.404, 20.309], [9.203, 6.824, 21.917], [5.752, 4.393, 15.494], [2.545, 8.574, 22.403], [2.539, 1.574, 22.404], [2.898, 3.155, 18.146], [0.624, 8.389, 16.715], [1.429, 6.825, 22.109], [2.779, 8.633, 20.298], [10.453, 3.322, 23.503], [5.299, 1.352, 19.742], [7.794, 8.573, 22.404], [1.11, 8.572, 23.926], [5.281, 8.297, 19.846], [9.346, 10.197, 14.329], [6.19, 7.402, 17.53], [8.001, 1.496, 20.21], [2.714, 0.691, 14.644], [4.466, 6.943, 16.9], [8.499, 8.628, 14.198], [6.81, 9.194, 17.221], [9.858, 5.195, 15.042], [5.676, 0.615, 12.607], [0.032, 1.566, 20.188], [9.131, 6.97, 15.057], [8.697, 3.997, 15.27], [9.867, 7.171, 16.781], [5.463, 10.08, 17.523], [7.234, 9.07, 15.611], [8.185, 3.162, 18.243], [0.995, 1.165, 14.73], [3.71, 5.608, 17.664], [3.52, 8.075, 17.724], [4.397, 5.113, 14.382], [6.4, 2.002, 16.308], [7.074, 3.161, 15.013], [3.617, 1.459, 15.914], [0.265, 4.878, 13.807]]}, "structure_after_r2SCAN": {"cell_angstrom": [10.5, 10.5, 29.0], "elements": "Si O Si O O O O O O Si O O Si O O O Si O O O Si O O O Si O O O O O Si O Si Si Si Si Si Si O O O O O Si Si O O O Si O O Si O Si Si O O Si O Si O O O O Si O O O O O Si O O Hf O O O O O O O O Hf Hf O Hf O O Hf O O O O O O O O O Hf Hf Hf Hf Hf Hf Hf O Hf O O O O O Hf Hf Hf Hf O O O Hf O O O Hf O O O Hf O O O O O Hf Hf O O O O Hf O Hf O O O O O V V Ga V V O O O O Ga O O O O O O Ga O Ga O O", "tags": "001010011000010001111111000001010000111000110110110101100110010001101110211221221112112121212112221212111221111211212211222211222212122112121221111111111111111111111111", "positions_angstrom": [[4.132, 8.754, 5.771], [2.688, 8.373, 5.07], [0.91, 10.304, 10.948], [7.721, 10.191, 6.133], [8.046, 8.43, 12.387], [3.812, 10.216, 6.379], [1.936, 1.716, 5.89], [3.707, 3.11, 9.896], [3.76, 9.323, 12.038], [5.612, 3.394, 6.483], [0.353, 2.418, 7.98], [10.269, 0.332, 6.486], [8.254, 7.881, 8.307], [9.35, 2.914, 10.167], [8.756, 3.938, 7.742], [3.432, 5.638, 8.19], [9.342, 2.672, 8.573], [1.946, 0.949, 10.464], [2.283, 7.175, 11.983], [6.138, 2.74, 10.708], [3.648, 7.876, 11.355], [5.499, 5.138, 10.094], [7.903, 1.081, 11.469], [1.329, 6.309, 9.739], [0.407, 1.832, 6.441], [3.043, 1.366, 8.159], [9.001, 9.326, 8.29], [4.945, 4.82, 6.06], [0.233, 7.231, 5.391], [0.987, 8.788, 10.425], [9.237, 6.753, 5.83], [3.474, 7.838, 9.733], [8.638, 3.799, 6.115], [2.546, 6.866, 8.814], [3.883, 5.871, 6.635], [1.753, 7.31, 5.917], [0.95, 7.253, 11.003], [6.66, 1.928, 12.008], [4.411, 0.664, 10.382], [9.83, 2.774, 5.614], [2.514, 5.866, 5.739], [5.71, 3.415, 8.088], [10.096, 1.937, 12.609], [10.608, 0.717, 13.578], [7.04, 8.724, 5.913], [4.959, 4.896, 12.657], [0.905, 10.2, 12.575], [8.46, 1.379, 8.095], [5.258, 3.597, 9.653], [10.023, 0.4, 10.422], [4.424, 7.41, 6.659], [8.375, 7.191, 11.407], [5.634, 8.903, 5.109], [5.773, 5.761, 11.563], [9.354, 1.649, 11.188], [9.16, 6.843, 7.452], [8.917, 5.226, 5.402], [3.238, 1.562, 9.715], [8.049, 7.455, 9.84], [3.354, 1.25, 6.591], [6.888, 8.104, 7.435], [9.986, 6.869, 11.579], [7.098, 3.296, 5.818], [4.581, 2.198, 6.079], [8.854, 0.055, 7.245], [3.328, 1.249, 12.895], [7.114, 2.932, 13.152], [1.863, 7.658, 7.536], [7.379, 5.957, 11.834], [5.076, 7.221, 11.683], [4.314, 0.32, 11.965], [8.114, 7.74, 5.167], [9.478, 1.992, 23.64], [9.698, 3.693, 19.487], [8.387, 5.767, 20.048], [6.669, 1.99, 23.69], [9.479, 5.494, 23.638], [1.785, 7.206, 18.624], [1.739, 3.741, 21.879], [4.234, 8.991, 23.641], [9.05, 7.392, 18.036], [0.389, 9.113, 19.672], [4.582, 10.512, 19.52], [10.773, 10.739, 23.267], [0.423, 5.362, 19.518], [4.463, 3.712, 19.607], [4.229, 1.997, 23.636], [3.09, 5.342, 19.968], [8.106, 1.992, 22.167], [5.743, 3.769, 18.093], [4.27, 7.24, 21.681], [3.112, 9.89, 14.906], [9.485, 8.993, 23.641], [0.662, 3.545, 17.93], [4.537, 7.205, 15.011], [4.226, 5.494, 23.642], [6.668, 5.49, 23.692], [4.264, 3.748, 21.681], [4.619, 3.489, 16.35], [5.523, 7.241, 23.267], [7.115, 7.254, 19.318], [2.858, 5.492, 22.165], [1.779, 9.289, 18.093], [10.184, 7.221, 19.725], [3.932, 7.209, 19.53], [6.989, 3.742, 21.878], [10.776, 7.241, 23.263], [8.2, 10.616, 17.876], [0.508, 0.466, 18.009], [0.499, 5.854, 16.392], [3.08, 2.157, 20.1], [9.515, 3.74, 21.684], [1.796, 5.23, 17.92], [1.764, 1.967, 18.544], [8.106, 5.492, 22.167], [7.088, 2.211, 18.107], [9.518, 10.74, 21.683], [1.419, 5.492, 23.688], [5.6, 6.01, 19.632], [9.613, 10.753, 19.512], [1.419, 1.99, 23.694], [6.675, 8.993, 23.693], [6.992, 10.74, 21.875], [5.518, 3.742, 23.265], [3.264, 4.612, 15.382], [3.097, 10.897, 18.206], [6.994, 7.243, 21.88], [5.526, 10.74, 23.265], [1.742, 10.742, 21.879], [4.269, 10.738, 21.684], [8.323, 8.816, 20.077], [9.519, 7.243, 21.681], [5.894, 4.706, 15.279], [2.861, 8.992, 22.167], [2.855, 1.992, 22.168], [3.183, 3.576, 17.964], [0.86, 8.777, 16.478], [1.745, 7.243, 21.873], [3.074, 9.042, 20.055], [10.769, 3.74, 23.267], [5.578, 1.769, 19.546], [8.11, 8.992, 22.168], [1.426, 8.99, 23.69], [5.575, 8.694, 19.62], [9.435, 10.413, 14.311], [6.44, 7.792, 17.326], [8.294, 1.9, 19.975], [2.872, 0.918, 14.567], [4.73, 7.382, 16.657], [8.54, 8.9, 14.02], [7.011, 9.601, 17.036], [10.001, 5.53, 14.858], [5.738, 0.713, 12.589], [0.313, 1.98, 19.953], [9.269, 7.296, 14.868], [8.822, 4.362, 15.097], [10.094, 7.572, 16.531], [5.671, 10.476, 17.429], [7.248, 9.432, 15.398], [8.457, 3.569, 18.016], [1.137, 1.317, 14.687], [4.047, 6.065, 17.496], [3.778, 8.513, 17.467], [4.446, 5.424, 14.267], [6.602, 2.324, 16.142], [7.227, 3.479, 14.824], [3.778, 1.819, 15.74], [0.413, 5.146, 13.646]]}, "run_times": ["melt and quench of 2 cells with the learned potential PET-MAD, 64 runs (168 atoms): 2,579 to 6,578 s each on 4 vCPUs (AMD EPYC, Intel Xeon).", "r²SCAN relaxation, 128 runs (168 atoms): 126 to 1,663 s each on 16 vCPUs (AMD EPYC, Intel Xeon).", "HSE06 single point, 4 runs (168 atoms): 616 to 1,709 s each on 16 vCPUs (AMD EPYC, Intel Xeon)."]}